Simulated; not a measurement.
{"formula": "Sr3Se2S", "space_group": "P-3m1", "property": "Bader charges", "method": {"name": "r²SCAN+rVV10, with Bader's analysis of the density", "program": "our DFT code", "known_error": "In our tests on over 100 crystals, our DFT code's and VASP's mean charges of an element differed by 0.01 e in the median, and by about 0.3 e at most, in perchlorates, where our DFT code's match a calculation with all the electrons."}, "notes": ["A Bader charge is not an oxidation state: in a salt it's usually smaller, and in an alloy it also counts how the atoms share the space.", "Our own script averages the atoms' charges, and gives any maximum of the density on a bond between two like atoms of a non-metal or metalloid to those atoms.", "The remaining notes are on the crystal's structure and ground state.", "The gap in r²SCAN+rVV10 is typically 20 to 30% too narrow, by our tests."], "structure": {"cell": {"a": 4.359, "c": 10.686}, "sites": [["Sr", "1a", 0, 0, 0], ["Sr", "2d", "1/3", "2/3", 0.3406], ["Se", "2d", "1/3", "2/3", 0.8297], ["S", "1b", 0, 0, 0.5]], "relaxed_in": "r²SCAN+rVV10", "starting_structure": "a calculated one from the Open Quantum Materials Database"}, "values": {"mean_charges_e": {"Sr": 1.51, "Se": -1.5, "S": -1.53}, "mean_basin_volumes_Å3": {"Sr": 19.3, "Se": 40.6, "S": 36.9}}, "ground_state": {"method": "r²SCAN+rVV10", "program": "our DFT code", "energy_above_hull_meV_per_atom": 5, "magnetic_order": "none"}, "run_times": {"this_property": ["Our DFT code, r²SCAN+rVV10 single point with Bader charges (6 atoms, 243 k-points): 12 s on 4 vCPUs (AMD EPYC)."]}}